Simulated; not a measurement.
{"formula": "Cs6InAs3", "space_group": "P2_1/m", "property": "effective masses", "method": {"name": "r²SCAN+rVV10 without spin–orbit coupling or phonons, as the bare bands' conductivity masses, averaged over each edge's carriers at 300 K", "program": "The DFT code and BoltzTraP2 26.3.1", "known_error": "We have no test on bands as narrow as its holes', whose masses depend strongly on the functional, and whose real carriers often hop as small polarons, while in our tests the electrons' masses of 12 semiconductors were 8% off HSE06's."}, "notes": ["A carrier's mass is the harmonic mean over directions.", "The distance to the next band is the least at one k-point, among the states within 0.1 eV of the edge.", "Coordinates of k are in the reciprocal axes of the conventional cell.", "The remaining notes are on the crystal's structure and ground state.", "The gap in r²SCAN+rVV10 is typically 20 to 30% too narrow, by our tests."], "structure": {"cell": {"a": 10.403, "b": 6.306, "c": 12.141, "beta": 101.38}, "sites": [["Cs", "2e", 0.0389, 0.25, 0.0748], ["Cs", "2e", 0.055, 0.25, 0.4529], ["Cs", "2e", 0.3718, 0.25, 0.985], ["Cs", "2e", 0.3852, 0.25, 0.3261], ["Cs", "2e", 0.4055, 0.25, 0.6374], ["Cs", "2e", 0.7443, 0.25, 0.2163], ["In", "2e", 0.8285, 0.25, 0.7225], ["As", "2e", 0.0824, 0.25, 0.7712], ["As", "2e", 0.6872, 0.25, 0.8808], ["As", "2e", 0.71, 0.25, 0.5119]], "relaxed_in": "r²SCAN+rVV10", "starting_structure": "a measured one from the Crystallography Open Database"}, "values": {"electron_mass_mₑ": 0.32, "electron_masses_by_direction_mₑ": {"at 19° from [101]": 0.27, "at 10° from [10−1]": 0.3, "along b": 0.44}, "electron_density_of_states_mass_mₑ": 0.31, "effective_density_of_conduction_states_at_300_K_per_cm3": 4.3e+18, "conduction_bottom_at": "Γ", "distance_to_the_next_conduction_band_eV": 0.47, "hole_mass_mₑ": 3.6, "hole_masses_by_direction_mₑ": {"along c": 1.9, "along b": 5.4, "normal to the bc plane": 7.8}, "hole_density_of_states_mass_mₑ": 4.3, "effective_density_of_valence_states_at_300_K_per_cm3": 2.2e+20, "valence_top_at": "zone-boundary point k = (0.5, 0, 0)", "distance_to_the_next_valence_band_eV": 0.0}, "ground_state": {"method": "r²SCAN+rVV10", "program": "dft", "energy_above_hull_meV_per_atom": 0, "magnetic_order": "none"}, "run_times": {"this_property": ["r²SCAN+rVV10 single point with band energies, 6 runs (20 atoms, 18 k-points): from 21 s (bands at 25 k-points) to 77 s (bands at 320 k-points) on 16 vCPUs (AMD EPYC), summing to 5.0 min.", "BoltzTraP2, band interpolation and Boltzmann transport (20 atoms, 10 bands, 521 irreducible k-points): 13 s on 4 vCPUs (AMD EPYC).", "Together these used 81 vCPU-minutes."]}}